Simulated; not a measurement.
{"material": "amorphous SiO₂/largely crystalline HfO₂ with an oxide layer of 75% Ac and 25% Ga", "family": "dipole layers between amorphous silica and largely crystalline hafnia", "design": {"dopant": "Ac", "codopant": "Ga", "share": 25}, "added_cations_1e14_per_cm2": {"Ac": 5.44, "Ga": 1.81}, "method": "Learned potentials made this structure. NEP89 quenched the two films, and PET-MAD relaxed them, and then, with every mass set to 25 u, melted the middle of the stack at 5000 K, held it at 3200 K for 4.5 ps, cooled it to 1400 K in 9 ps and then to 100 K, and relaxed it. r²SCAN at 500 eV (PAW, Γ point, dipole correction) then relaxed it for up to 12 steps, towards 0.12 eV/Å. Atoms tagged 0 stayed where the potentials put them, and those tagged 2 moved as one body. The undoped stacks' and crystalline oxides' values were calculated beforehand in the DFT code, with the same PAW files. A threshold shift is the vacuum step of a blank, which is the same stack with a layer of HfO₂, less this stack's.", "check_against_measurements": "This method missed its check: for six elements, differences between mean shifts were 0.32 V off, where 0.25 was allowed and predicting no change gives 0.44. That supports a large change's direction, and not its size. The other quantities are unchecked. No measured shift was compared for Ac. No measured shift was compared for Ga.", "limits": "There is no silicon channel, gate metal or fixed charge, and the layer was put at the interface by hand. The potentials have no explicit long-range electrostatics. PET-MAD's energies favour large dipoles more than r²SCAN's do, so it probably exaggerates differences between layers. The slab's free faces can set its gap. The melt's height is fixed by an assumed volume for each oxide, which the added thickness mostly repeats.", "note": "This is one small glass. Its step scatters from glass to glass by 0.6 to 1.2 V, depending on the layer, so only the mean of many is a prediction. A state's shares are as the DFT code divides it among the atoms, and another division would give other shares.", "zero_of_the_shifts": "The blank only adds HfO₂ to HfO₂, which should shift nothing, yet its vacuum step lies 0.26 ± 0.05 V from that of the stack with no layer, for an unknown cause. So the zero of these shifts is unsure by about that much, and those from the blank were mostly more negative than the measured ones.", "threshold_shift_of_all_cells_V": {"mean": -0.491, "standard_error": 0.072, "cells": 126, "mean_from_the_stack_with_no_layer": -0.238}, "r2SCAN": {"vacuum_step_hafnia_less_silica_eV": -1.599, "slab_gap_eV": 4.081, "highest_filled_state_shares": {"O": 0.95, "Si": 0.04, "Hf": 0.0, "Ac": 0.0, "Ga": 0.0}, "lowest_empty_state_shares": {"O": 0.44, "Si": 0.0, "Hf": 0.53, "Ac": 0.02, "Ga": 0.01}, "threshold_shift_V": 0.454, "largest_force_left_eV_per_angstrom": 0.93, "dopants": {"Ac": {"effective_coordination_number": 5.44, "oxygen_bond_angstrom": 2.525, "share_of_its_oxygens_on_Si": 0.3, "share_of_its_oxygens_on_Hf": 0.78}, "Ga": {"effective_coordination_number": 3.96, "oxygen_bond_angstrom": 1.84, "share_of_its_oxygens_on_Si": 0.5, "share_of_its_oxygens_on_Hf": 0.62}}, "Si_O_Si_bridges": 43, "oxygens_on_one_Si": 11, "O_O_bonds": 0}, "structure_from_the_learned_potentials": {"cell_angstrom": [10.5, 10.5, 30.0], "elements": "O O O O O O O O O Si O O Si Si O Si Si Si O O O O O O O Si O O O O O Si O O O O O O O O O O Si Si Si O Si O O O Si O O O Si Si O O Si Si Si O Si O Si Si O O Si O Si Si O Hf O O Hf Hf Hf O O Hf Hf O O O O Hf O O O O Hf Hf Hf Hf Hf O O O O Hf Hf O O O Hf O Hf O O O Hf Hf O O Hf O O Hf O Hf O O O Hf Hf O O O O O O Hf O O O O O O O O O O Ac O O O O Ac O O O Ac Ga Ac Ac O O O O Ac O Ga", "tags": "01101110110101000101001000100111001000011100110111111101000100000100111121112212122111121122111111222112222212221121222222121221111122122212111111111111111111111111", "positions_angstrom": [[2.528, 2.356, 8.02], [1.347, 9.202, 10.53], [10.213, 0.665, 10.534], [9.384, 2.866, 5.747], [1.634, 0.328, 12.52], [1.581, 4.992, 11.498], [6.349, 10.409, 12.806], [5.701, 1.542, 8.405], [7.736, 3.596, 16.162], [2.494, 8.259, 9.948], [9.777, 0.232, 6.017], [5.06, 6.617, 9.651], [1.121, 2.605, 8.794], [1.058, 3.474, 11.63], [4.651, 5.591, 5.477], [5.046, 5.304, 8.632], [5.757, 1.38, 6.792], [8.926, 0.407, 9.559], [10.267, 6.33, 7.833], [8.063, 1.853, 9.324], [6.161, 8.542, 8.135], [0.676, 4.146, 8.637], [9.917, 9.483, 12.537], [8.3, 8.687, 6.465], [2.06, 7.514, 8.618], [2.782, 2.344, 6.401], [5.288, 3.038, 16.39], [6.246, 7.569, 5.692], [6.214, 5.723, 7.6], [5.968, 1.408, 10.835], [7.903, 10.108, 10.524], [2.089, 6.365, 12.224], [2.756, 3.814, 5.713], [6.211, 10.37, 6.318], [2.621, 1.133, 14.892], [10.495, 1.789, 7.952], [9.468, 9.701, 8.471], [2.093, 6.323, 6.308], [4.251, 1.66, 6.179], [5.606, 10.244, 15.253], [1.484, 2.523, 10.386], [5.701, 3.906, 9.395], [6.706, 8.83, 6.638], [8.045, 3.649, 6.333], [0.502, 10.14, 11.524], [0.404, 5.712, 14.868], [3.29, 5.213, 6.296], [5.8, 8.916, 10.832], [9.934, 3.434, 11.826], [3.815, 9.012, 9.389], [6.367, 3.383, 15.263], [7.287, 4.301, 11.546], [6.677, 2.114, 14.263], [5.302, 7.573, 14.664], [1.117, 7.121, 7.347], [6.609, 0.52, 14.278], [1.428, 1.684, 5.752], [7.371, 4.934, 5.505], [9.78, 4.975, 8.599], [1.58, 1.432, 13.731], [6.162, 5.963, 5.994], [6.855, 2.518, 6.357], [9.676, 9.382, 6.9], [8.59, 4.231, 7.773], [10.389, 1.69, 6.321], [5.256, 8.271, 9.435], [3.717, 4.89, 7.826], [0.492, 8.458, 6.655], [8.827, 4.65, 11.528], [9.288, 5.314, 10.101], [6.427, 2.369, 9.566], [6.483, 10.391, 11.209], [3.518, 9.089, 24.523], [3.231, 6.747, 17.657], [0.083, 0.222, 20.902], [3.16, 5.059, 16.406], [1.769, 2.688, 24.093], [1.77, 7.938, 24.09], [0.287, 4.14, 18.785], [7.021, 6.648, 24.459], [6.112, 4.672, 14.378], [3.518, 5.274, 22.992], [5.269, 7.937, 24.091], [4.025, 8.745, 17.258], [2.126, 0.57, 18.534], [7.773, 7.839, 13.426], [6.928, 5.399, 20.823], [0.023, 0.024, 22.992], [5.336, 0.374, 18.694], [0.946, 7.309, 12.792], [0.017, 3.839, 24.516], [5.268, 9.404, 22.703], [1.596, 1.456, 20.29], [5.429, 1.612, 20.336], [5.333, 6.71, 20.389], [9.709, 7.243, 13.884], [8.808, 6.39, 20.382], [8.668, 10.268, 18.834], [0.02, 6.65, 24.459], [3.521, 1.399, 24.465], [1.77, 4.153, 22.701], [7.001, 8.334, 15.248], [3.598, 9.729, 18.962], [8.772, 9.408, 22.699], [1.772, 1.426, 22.511], [8.773, 6.679, 22.505], [8.769, 2.686, 24.085], [0.02, 9.091, 24.517], [8.789, 1.103, 20.318], [7.016, 3.837, 24.512], [5.266, 1.425, 22.505], [7.02, 1.398, 24.456], [6.82, 9.427, 19.004], [1.576, 6.732, 20.412], [5.269, 6.676, 22.507], [0.027, 1.395, 14.307], [5.268, 2.687, 24.086], [8.769, 4.156, 22.698], [8.775, 1.428, 22.503], [0.019, 5.273, 22.991], [1.772, 6.675, 22.507], [7.02, 0.021, 22.99], [2.001, 3.207, 19.453], [3.519, 3.84, 24.518], [2.938, 7.223, 11.125], [7.018, 5.273, 22.99], [3.519, 0.022, 22.996], [2.463, 8.075, 19.207], [4.712, 3.02, 19.225], [7.311, 8.687, 17.214], [10.286, 7.679, 19.886], [3.491, 0.495, 20.771], [1.772, 9.402, 22.699], [8.771, 7.94, 24.087], [7.252, 2.445, 19.913], [3.519, 6.648, 24.462], [0.02, 1.398, 24.462], [5.267, 4.154, 22.696], [3.497, 5.921, 20.841], [7.02, 9.089, 24.516], [0.105, 5.284, 20.854], [1.596, 5.794, 18.579], [2.207, 7.464, 16.034], [6.969, 0.08, 20.86], [3.466, 9.175, 14.959], [7.391, 7.66, 19.773], [8.015, 10.351, 14.807], [10.414, 8.89, 15.18], [8.592, 6.999, 15.675], [6.031, 6.164, 12.688], [3.126, 6.002, 13.435], [9.015, 5.299, 18.68], [9.075, 5.588, 12.842], [9.762, 8.197, 17.461], [9.732, 10.25, 14.205], [6.65, 4.171, 18.331], [9.705, 3.738, 14.934], [5.037, 8.622, 19.978], [4.995, 6.104, 18.474], [1.681, 2.915, 13.044], [0.514, 3.495, 16.943], [3.083, 2.722, 17.206], [10.112, 2.456, 19.681], [2.211, 5.87, 15.063]]}, "structure_after_r2SCAN": {"cell_angstrom": [10.5, 10.5, 30.0], "elements": "O O O O O O O O O Si O O Si Si O Si Si Si O O O O O O O Si O O O O O Si O O O O O O O O O O Si Si Si O Si O O O Si O O O Si Si O O Si Si Si O Si O Si Si O O Si O Si Si O Hf O O Hf Hf Hf O O Hf Hf O O O O Hf O O O O Hf Hf Hf Hf Hf O O O O Hf Hf O O O Hf O Hf O O O Hf Hf O O Hf O O Hf O Hf O O O Hf Hf O O O O O O Hf O O O O O O O O O O Ac O O O O Ac O O O Ac Ga Ac Ac O O O O Ac O Ga", "tags": "01101110110101000101001000100111001000011100110111111101000100000100111121112212122111121122111111222112222212221121222222121221111122122212111111111111111111111111", "positions_angstrom": [[2.528, 2.356, 8.02], [1.206, 9.159, 10.394], [10.119, 0.672, 10.528], [9.384, 2.866, 5.747], [1.494, 0.039, 12.489], [1.801, 4.719, 11.577], [6.708, 10.288, 12.725], [5.701, 1.542, 8.405], [7.184, 3.67, 15.849], [2.435, 8.253, 9.956], [9.777, 0.232, 6.017], [5.006, 6.625, 9.644], [1.121, 2.605, 8.794], [1.088, 3.273, 11.705], [4.651, 5.591, 5.477], [5.046, 5.304, 8.632], [5.757, 1.38, 6.792], [8.881, 0.376, 9.494], [10.267, 6.33, 7.833], [8.06, 1.742, 9.152], [6.161, 8.542, 8.135], [0.676, 4.146, 8.637], [9.679, 9.341, 12.31], [8.3, 8.687, 6.465], [2.06, 7.514, 8.618], [2.782, 2.344, 6.401], [4.89, 2.677, 16.21], [6.246, 7.569, 5.692], [6.214, 5.723, 7.6], [5.92, 1.26, 10.794], [7.855, 9.984, 10.353], [1.777, 6.271, 12.131], [2.756, 3.814, 5.713], [6.211, 10.37, 6.318], [2.372, 0.652, 14.927], [10.495, 1.789, 7.952], [9.468, 9.701, 8.471], [2.093, 6.323, 6.308], [4.251, 1.66, 6.179], [5.398, 9.719, 14.934], [1.448, 2.42, 10.378], [5.568, 3.946, 9.42], [6.706, 8.83, 6.638], [8.045, 3.649, 6.333], [0.333, 10.025, 11.422], [0.005, 5.197, 14.445], [3.29, 5.213, 6.296], [5.768, 8.837, 10.855], [9.965, 3.354, 11.888], [3.778, 9.003, 9.452], [5.905, 3.095, 15.04], [7.378, 3.369, 10.899], [6.566, 1.729, 14.419], [5.084, 7.025, 14.592], [1.117, 7.121, 7.347], [6.553, 0.138, 14.28], [1.428, 1.684, 5.752], [7.371, 4.934, 5.505], [9.78, 4.975, 8.599], [1.393, 1.078, 13.738], [6.162, 5.963, 5.994], [6.855, 2.518, 6.357], [9.676, 9.382, 6.9], [8.59, 4.231, 7.773], [10.389, 1.69, 6.321], [5.23, 8.271, 9.432], [3.717, 4.89, 7.826], [0.492, 8.458, 6.655], [8.676, 4.234, 11.319], [9.232, 5.177, 10.107], [6.502, 2.39, 9.675], [6.509, 10.295, 11.137], [3.115, 8.515, 24.419], [2.831, 6.188, 17.584], [-0.327, -0.37, 20.815], [2.737, 4.652, 16.215], [1.366, 2.114, 23.989], [1.367, 7.363, 23.987], [-0.103, 3.565, 18.732], [6.618, 6.074, 24.356], [5.452, 4.024, 13.852], [3.115, 4.699, 22.889], [4.866, 7.362, 23.988], [3.672, 8.14, 17.146], [1.723, -0.028, 18.402], [7.463, 7.519, 13.314], [6.528, 4.813, 20.728], [-0.38, -0.551, 22.888], [4.959, -0.213, 18.586], [0.297, 6.856, 12.261], [-0.386, 3.265, 24.413], [4.865, 8.829, 22.6], [1.196, 0.847, 20.16], [5.039, 1.041, 20.212], [4.952, 6.134, 20.292], [9.335, 6.814, 13.681], [8.413, 5.815, 20.249], [8.271, 9.743, 18.715], [-0.383, 6.075, 24.355], [3.118, 0.825, 24.362], [1.367, 3.578, 22.597], [6.714, 7.911, 15.18], [3.224, 9.159, 18.848], [8.369, 8.833, 22.596], [1.368, 0.852, 22.407], [8.37, 6.104, 22.401], [8.366, 2.112, 23.982], [-0.383, 8.516, 24.413], [8.389, 0.542, 20.218], [6.614, 3.263, 24.408], [4.863, 0.85, 22.401], [6.618, 0.823, 24.352], [6.443, 8.836, 18.926], [1.189, 6.159, 20.302], [4.866, 6.101, 22.404], [-0.184, 1.015, 14.248], [4.865, 2.113, 23.982], [8.366, 3.582, 22.594], [8.372, 0.853, 22.4], [-0.384, 4.698, 22.887], [1.369, 6.1, 22.404], [6.617, -0.553, 22.886], [1.605, 2.603, 19.392], [3.116, 3.266, 24.415], [2.736, 7.198, 11.174], [6.615, 4.698, 22.887], [3.116, -0.552, 22.893], [2.059, 7.531, 19.127], [4.311, 2.416, 19.09], [6.921, 8.111, 17.16], [9.886, 7.072, 19.681], [3.09, -0.105, 20.663], [1.369, 8.827, 22.595], [8.368, 7.365, 23.984], [6.85, 1.869, 19.832], [3.116, 6.074, 24.359], [-0.383, 0.824, 24.359], [4.864, 3.58, 22.593], [3.099, 5.343, 20.767], [6.617, 8.514, 24.412], [-0.288, 4.723, 20.771], [1.282, 5.16, 18.545], [1.545, 7.025, 16.19], [6.58, -0.504, 20.77], [3.121, 8.582, 14.836], [6.963, 7.099, 19.776], [7.899, 9.951, 14.963], [10.266, 8.405, 14.801], [8.407, 6.692, 15.555], [5.759, 5.836, 12.51], [2.601, 6.325, 13.564], [8.6, 4.631, 18.646], [8.283, 5.131, 12.633], [9.599, 7.94, 17.274], [9.503, 9.857, 14.035], [6.282, 3.623, 18.186], [9.26, 3.258, 14.835], [4.626, 8.039, 19.87], [4.6, 5.517, 18.404], [1.595, 2.585, 13.113], [0.112, 3.028, 16.856], [2.695, 2.246, 17.086], [9.736, 1.839, 19.55], [1.682, 5.542, 15.022]]}, "run_times": ["melt and quench of 2 cells with the learned potential PET-MAD, 64 runs (164 atoms): 3,773 to 7,438 s each on 4 vCPUs (AMD EPYC).", "r²SCAN relaxation, 128 runs (164 atoms): 340 to 8,489 s each on 16 vCPUs (AMD EPYC, Intel Xeon).", "HSE06 single point, 4 runs (164 atoms): 819 to 1,460 s each on 16 vCPUs (AMD EPYC)."]}